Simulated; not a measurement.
{"material": "amorphous P₀.₈Si₀.₂O₂.₄ on GaN", "family": "amorphous insulators on GaN and silicon carbide", "design": {"channel": "GaN", "host": "P", "guest": "Si", "share": 0.2, "nitrogen": 0}, "what": "one periodic stack of amorphous P₀.₈Si₀.₂O₂.₄ and GaN(0001), with two interfaces", "formula": "Ga120H18N120O93P28Si7", "method": "Quenched from the melt with the learned potential PET-MAD, and partly relaxed in r²SCAN with the channel's inner planes held. The barriers use this stack's line-up, HSE06 edges for the channel, and dielectric-dependent PBE0 edges for the vibrating glass. The channel is two mirrored halves, whose backs are capped with hydrogen and face each other across a gap.", "check_against_measurements": {"summary": "Barriers for holes were compared with 18 photoemission values from three groups, mostly of simple oxides on GaN. A change of insulator within one group's values was 0.63 eV off, against 1.03 eV for predicting no change, but among the metal oxides alone it was hardly better than predicting no change. Barriers for electrons failed the same check (1.6 eV off, no better than no change), and oxynitrides, the interface's own dipole and the other properties are unchecked.", "properties": {"barrier for holes": {"bar": "missed, with an error in a change of 0.63 eV, where 0.5 was allowed and predicting no change gives 1.03", "least_change_taken_as_resolved": "0.65 eV"}}, "failed": {"barrier for electrons": "an error in a change of 1.63 eV, against a bar of 0.50 and 1.60 for predicting no change"}}, "known_limit": "Against 12 measured cases on GaN and SiC, ten of this method's conduction edges were within about 0.8 eV, as often high as low. MgO's was about 3 eV too low, and that of an oxide of Al and Ti 1.5 eV too high. So a change in the barrier for electrons between insulators was no better than predicting none.", "caveats": ["By our own rule, a cell is partly crystallised if its cations' strongest Bragg peak is over half a perfect crystal's. Glassy ones have 0.15 to 0.4 of it, and some lie between.", "The hybrid's gaps of these glasses can miss those of real films by about 2 eV either way. Silica's is 9.9 eV against a measured 8.9 (Afanas'ev and Stesmans, 2000), and MgO's barriers on GaN are 2.3 eV for holes and 0.1 for electrons, against a measured 1.2 and 2.8 (Supardan and colleagues, 2019)."], "quench_ps": 13.8, "partly_crystallised": false, "strongest_bragg_peak_of_the_cations": 0.248, "barriers_ev": {"electrons": 5.283, "holes": 0.848}, "r2scan_gap_at_one_k_point_ev": 0.785, "largest_force_left_ev_angstrom": 0.439, "structure_from_learned_potential": {"lattice_angstrom": [[9.567, 5.524, 0.0], [-9.567, 5.524, 0.0], [0.0, 0.0, 52.595]], "sites_fractional": [["Ga", 0.0039, 0.5108, 0.534], ["Ga", 0.1763, 0.8371, 0.5305], ["Ga", 0.9995, 0.9944, 0.5342], ["Ga", 0.1669, 0.3265, 0.5354], ["Ga", 0.3348, 0.6644, 0.5338], ["Ga", 0.3328, 0.168, 0.5317], ["Ga", 0.5015, 0.5021, 0.5324], ["Ga", 0.6683, 0.8345, 0.5313], ["Ga", 0.5055, 0.0067, 0.5343], ["Ga", 0.6625, 0.3313, 0.5333], ["Ga", 0.8309, 0.667, 0.5337], ["Ga", 0.8368, 0.169, 0.5321], ["N", 0.1714, 0.6661, 0.5203], ["N", 0.341, 0.0051, 0.5204], ["N", 0.1613, 0.1611, 0.5206], ["N", 0.3311, 0.4961, 0.5219], ["N", 0.499, 0.8353, 0.5224], ["N", 0.4998, 0.3361, 0.5206], ["N", 0.6677, 0.6675, 0.5196], ["N", 0.8364, 0.0016, 0.5212], ["N", 0.6719, 0.17, 0.5207], ["N", 0.8319, 0.4996, 0.5225], ["N", 0.0023, 0.8287, 0.5214], ["N", 0.0051, 0.3409, 0.5233], ["Ga", 0.1672, 0.6658, 0.4836], ["Ga", 0.3351, 0.0012, 0.4836], ["Ga", 0.1654, 0.1659, 0.484], ["Ga", 0.3327, 0.4989, 0.4845], ["Ga", 0.4992, 0.8337, 0.4844], ["Ga", 0.5001, 0.334, 0.4838], ["Ga", 0.6668, 0.6663, 0.4833], ["Ga", 0.8344, 0.0003, 0.4839], ["Ga", 0.6672, 0.1671, 0.4839], ["Ga", 0.833, 0.4999, 0.4846], ["Ga", 0.9996, 0.8327, 0.4841], ["Ga", 0.0018, 0.3352, 0.4848], ["N", 0.0, 0.5, 0.4719], ["N", 0.1667, 0.8333, 0.4719], ["N", 0.0, 0.0, 0.4719], ["N", 0.1667, 0.3333, 0.4719], ["N", 0.3333, 0.6667, 0.4719], ["N", 0.3333, 0.1667, 0.4719], ["N", 0.5, 0.5, 0.4719], ["N", 0.6667, 0.8333, 0.4719], ["N", 0.5, 0.0, 0.4719], ["N", 0.6667, 0.3333, 0.4719], ["N", 0.8333, 0.6667, 0.4719], ["N", 0.8333, 0.1667, 0.4719], ["Ga", 0.0, 0.5, 0.4347], ["Ga", 0.1667, 0.8333, 0.4347], ["Ga", 0.0, 0.0, 0.4347], ["Ga", 0.1667, 0.3333, 0.4347], ["Ga", 0.3333, 0.6667, 0.4347], ["Ga", 0.3333, 0.1667, 0.4347], ["Ga", 0.5, 0.5, 0.4347], ["Ga", 0.6667, 0.8333, 0.4347], ["Ga", 0.5, 0.0, 0.4347], ["Ga", 0.6667, 0.3333, 0.4347], ["Ga", 0.8333, 0.6667, 0.4347], ["Ga", 0.8333, 0.1667, 0.4347], ["N", 0.1667, 0.6667, 0.4225], ["N", 0.3333, 1.0, 0.4225], ["N", 0.1667, 0.1667, 0.4225], ["N", 0.3333, 0.5, 0.4225], ["N", 0.5, 0.8333, 0.4225], ["N", 0.5, 0.3333, 0.4225], ["N", 0.6667, 0.6667, 0.4225], ["N", 0.8333, 1.0, 0.4225], ["N", 0.6667, 0.1667, 0.4225], ["N", 0.8333, 0.5, 0.4225], ["N", 0.0, 0.8333, 0.4225], ["N", 1.0, 0.3333, 0.4225], ["Ga", 0.1667, 0.6667, 0.3853], ["Ga", 0.3333, 1.0, 0.3853], ["Ga", 0.1667, 0.1667, 0.3853], ["Ga", 0.3333, 0.5, 0.3853], ["Ga", 0.5, 0.8333, 0.3853], ["Ga", 0.5, 0.3333, 0.3853], ["Ga", 0.6667, 0.6667, 0.3853], ["Ga", 0.8333, 1.0, 0.3853], ["Ga", 0.6667, 0.1667, 0.3853], ["Ga", 0.8333, 0.5, 0.3853], ["Ga", 0.0, 0.8333, 0.3853], ["Ga", 1.0, 0.3333, 0.3853], ["N", 0.0, 0.5, 0.3732], ["N", 0.1667, 0.8333, 0.3732], ["N", 0.0, 0.0, 0.3732], ["N", 0.1667, 0.3333, 0.3732], ["N", 0.3333, 0.6667, 0.3732], ["N", 0.3333, 0.1667, 0.3732], ["N", 0.5, 0.5, 0.3732], ["N", 0.6667, 0.8333, 0.3732], ["N", 0.5, 0.0, 0.3732], ["N", 0.6667, 0.3333, 0.3732], ["N", 0.8333, 0.6667, 0.3732], ["N", 0.8333, 0.1667, 0.3732], ["Ga", 0.0, 0.5, 0.3359], ["Ga", 0.1667, 0.8333, 0.3359], ["Ga", 0.0, 0.0, 0.3359], ["Ga", 0.1667, 0.3333, 0.3359], ["Ga", 0.3333, 0.6667, 0.3359], ["Ga", 0.3333, 0.1667, 0.3359], ["Ga", 0.5, 0.5, 0.3359], ["Ga", 0.6667, 0.8333, 0.3359], ["Ga", 0.5, 0.0, 0.3359], ["Ga", 0.6667, 0.3333, 0.3359], ["Ga", 0.8333, 0.6667, 0.3359], ["Ga", 0.8333, 0.1667, 0.3359], ["N", 0.1667, 0.6667, 0.3238], ["N", 0.3333, 1.0, 0.3238], ["N", 0.1667, 0.1667, 0.3238], ["N", 0.3333, 0.5, 0.3238], ["N", 0.5, 0.8333, 0.3238], ["N", 0.5, 0.3333, 0.3238], ["N", 0.6667, 0.6667, 0.3238], ["N", 0.8333, 1.0, 0.3238], ["N", 0.6667, 0.1667, 0.3238], ["N", 0.8333, 0.5, 0.3238], ["N", 0.0, 0.8333, 0.3238], ["N", 1.0, 0.3333, 0.3238], ["H", 0.3333, 1.0, 0.3044], ["H", 0.1667, 0.1667, 0.3044], ["H", 0.3333, 0.5, 0.3044], ["H", 0.5, 0.8333, 0.3044], ["H", 0.6667, 0.6667, 0.3044], ["H", 0.6667, 0.1667, 0.3044], ["H", 0.8333, 0.5, 0.3044], ["H", 0.0, 0.8333, 0.3044], ["H", 1.0, 0.3333, 0.3044], ["Ga", 0.0139, 0.4973, 0.9983], ["Ga", 0.1657, 0.8262, 0.0046], ["Ga", 0.0001, 0.9907, 0.9996], ["Ga", 0.1758, 0.3301, 0.9999], ["Ga", 0.3401, 0.6708, 0.0027], ["Ga", 0.3308, 0.1566, 0.9982], ["Ga", 0.499, 0.5032, 0.0045], ["Ga", 0.6747, 0.8343, 0.9996], ["Ga", 0.5035, 0.9983, 0.0005], ["Ga", 0.6628, 0.3278, 0.9993], ["Ga", 0.8243, 0.6544, 0.9981], ["Ga", 0.8352, 0.1585, 0.999], ["N", 0.1678, 0.6608, 0.0138], ["N", 0.3367, 0.997, 0.013], ["N", 0.1672, 0.16, 0.0113], ["N", 0.3288, 0.4988, 0.0142], ["N", 0.5091, 0.8353, 0.0125], ["N", 0.4947, 0.3288, 0.0118], ["N", 0.6712, 0.6663, 0.0128], ["N", 0.8396, 0.9975, 0.013], ["N", 0.6721, 0.1681, 0.0118], ["N", 0.839, 0.4945, 0.0087], ["N", 0.991, 0.8201, 0.0123], ["N", 0.0044, 0.3278, 0.0101], ["Ga", 0.1663, 0.665, 0.0504], ["Ga", 0.3349, 0.0009, 0.0499], ["Ga", 0.1667, 0.1655, 0.0489], ["Ga", 0.3316, 0.4994, 0.0506], ["Ga", 0.5022, 0.8344, 0.0496], ["Ga", 0.4986, 0.3313, 0.0494], ["Ga", 0.6688, 0.6683, 0.0498], ["Ga", 0.8345, 0.9999, 0.0495], ["Ga", 0.6681, 0.1671, 0.0491], ["Ga", 0.8347, 0.4998, 0.0484], ["Ga", 0.9973, 0.8317, 0.0495], ["Ga", 0.0004, 0.3322, 0.0485], ["N", 0.0, 0.5, 0.0615], ["N", 0.1667, 0.8333, 0.0615], ["N", 0.0, 0.0, 0.0615], ["N", 0.1667, 0.3333, 0.0615], ["N", 0.3333, 0.6667, 0.0615], ["N", 0.3333, 0.1667, 0.0615], ["N", 0.5, 0.5, 0.0615], ["N", 0.6667, 0.8333, 0.0615], ["N", 0.5, 0.0, 0.0615], ["N", 0.6667, 0.3333, 0.0615], ["N", 0.8333, 0.6667, 0.0615], ["N", 0.8333, 0.1667, 0.0615], ["Ga", 0.0, 0.5, 0.0988], ["Ga", 0.1667, 0.8333, 0.0988], ["Ga", 0.0, 0.0, 0.0988], ["Ga", 0.1667, 0.3333, 0.0988], ["Ga", 0.3333, 0.6667, 0.0988], ["Ga", 0.3333, 0.1667, 0.0988], ["Ga", 0.5, 0.5, 0.0988], ["Ga", 0.6667, 0.8333, 0.0988], ["Ga", 0.5, 0.0, 0.0988], ["Ga", 0.6667, 0.3333, 0.0988], ["Ga", 0.8333, 0.6667, 0.0988], ["Ga", 0.8333, 0.1667, 0.0988], ["N", 0.1667, 0.6667, 0.1109], ["N", 0.3333, 1.0, 0.1109], ["N", 0.1667, 0.1667, 0.1109], ["N", 0.3333, 0.5, 0.1109], ["N", 0.5, 0.8333, 0.1109], ["N", 0.5, 0.3333, 0.1109], ["N", 0.6667, 0.6667, 0.1109], ["N", 0.8333, 1.0, 0.1109], ["N", 0.6667, 0.1667, 0.1109], ["N", 0.8333, 0.5, 0.1109], ["N", 0.0, 0.8333, 0.1109], ["N", 1.0, 0.3333, 0.1109], ["Ga", 0.1667, 0.6667, 0.1481], ["Ga", 0.3333, 1.0, 0.1481], ["Ga", 0.1667, 0.1667, 0.1481], ["Ga", 0.3333, 0.5, 0.1481], ["Ga", 0.5, 0.8333, 0.1481], ["Ga", 0.5, 0.3333, 0.1481], ["Ga", 0.6667, 0.6667, 0.1481], ["Ga", 0.8333, 1.0, 0.1481], ["Ga", 0.6667, 0.1667, 0.1481], ["Ga", 0.8333, 0.5, 0.1481], ["Ga", 0.0, 0.8333, 0.1481], ["Ga", 1.0, 0.3333, 0.1481], ["N", 0.0, 0.5, 0.1603], ["N", 0.1667, 0.8333, 0.1603], ["N", 0.0, 0.0, 0.1603], ["N", 0.1667, 0.3333, 0.1603], ["N", 0.3333, 0.6667, 0.1603], ["N", 0.3333, 0.1667, 0.1603], ["N", 0.5, 0.5, 0.1603], ["N", 0.6667, 0.8333, 0.1603], ["N", 0.5, 0.0, 0.1603], ["N", 0.6667, 0.3333, 0.1603], ["N", 0.8333, 0.6667, 0.1603], ["N", 0.8333, 0.1667, 0.1603], ["Ga", 0.0, 0.5, 0.1975], ["Ga", 0.1667, 0.8333, 0.1975], ["Ga", 0.0, 0.0, 0.1975], ["Ga", 0.1667, 0.3333, 0.1975], ["Ga", 0.3333, 0.6667, 0.1975], ["Ga", 0.3333, 0.1667, 0.1975], ["Ga", 0.5, 0.5, 0.1975], ["Ga", 0.6667, 0.8333, 0.1975], ["Ga", 0.5, 0.0, 0.1975], ["Ga", 0.6667, 0.3333, 0.1975], ["Ga", 0.8333, 0.6667, 0.1975], ["Ga", 0.8333, 0.1667, 0.1975], ["N", 0.1667, 0.6667, 0.2097], ["N", 0.3333, 1.0, 0.2097], ["N", 0.1667, 0.1667, 0.2097], ["N", 0.3333, 0.5, 0.2097], ["N", 0.5, 0.8333, 0.2097], ["N", 0.5, 0.3333, 0.2097], ["N", 0.6667, 0.6667, 0.2097], ["N", 0.8333, 1.0, 0.2097], ["N", 0.6667, 0.1667, 0.2097], ["N", 0.8333, 0.5, 0.2097], ["N", 0.0, 0.8333, 0.2097], ["N", 1.0, 0.3333, 0.2097], ["H", 0.3333, 1.0, 0.2291], ["H", 0.1667, 0.1667, 0.2291], ["H", 0.3333, 0.5, 0.2291], ["H", 0.5, 0.8333, 0.2291], ["H", 0.6667, 0.6667, 0.2291], ["H", 0.6667, 0.1667, 0.2291], ["H", 0.8333, 0.5, 0.2291], ["H", 0.0, 0.8333, 0.2291], ["H", 1.0, 0.3333, 0.2291], ["O", 0.4253, 0.893, 0.865], ["P", 0.7504, 0.3081, 0.9225], ["O", 0.5894, 0.4133, 0.6704], ["Si", 0.2617, 0.8086, 0.8625], ["O", 0.2967, 0.0852, 0.964], ["P", 0.7965, 0.9907, 0.9481], ["P", 0.1856, 0.5161, 0.8693], ["O", 0.3396, 0.5503, 0.8752], ["O", 0.6476, 0.6859, 0.6054], ["O", 0.2288, 0.8287, 0.5641], ["Si", 0.674, 0.5316, 0.7289], ["O", 0.196, 0.877, 0.8436], ["O", 0.0795, 0.9287, 0.8076], ["O", 0.6239, 0.4891, 0.7582], ["O", 0.6874, 0.6429, 0.65], ["P", 0.5007, 0.6055, 0.8681], ["P", 0.8348, 0.1823, 0.5943], ["O", 0.305, 0.3734, 0.7054], ["O", 0.7168, 0.9669, 0.8346], ["O", 0.6908, 0.4191, 0.9225], ["O", 0.4155, 0.2732, 0.7784], ["O", 0.1626, 0.9089, 0.9284], ["O", 0.5564, 0.5395, 0.8845], ["P", 0.4111, 0.7319, 0.7006], ["O", 0.6163, 0.3035, 0.5672], ["O", 0.727, 0.8865, 0.6453], ["O", 0.8274, 0.6615, 0.725], ["O", 0.4915, 0.439, 0.9384], ["O", 0.5219, 0.5412, 0.5676], ["O", 0.9185, 0.143, 0.6478], ["P", 0.3944, 0.4875, 0.722], ["O", 0.9726, 0.9395, 0.5676], ["O", 0.2942, 0.5284, 0.6135], ["P", 0.1168, 0.7563, 0.9158], ["P", 0.0155, 0.2989, 0.6385], ["O", 0.4858, 0.5807, 0.9728], ["O", 0.6062, 0.1691, 0.9259], ["O", 0.3677, 0.6178, 0.7228], ["O", 0.6545, 0.0723, 0.6481], ["O", 0.8512, 0.3458, 0.9431], ["O", 0.6666, 0.0436, 0.8746], ["P", 0.4742, 0.4176, 0.7711], ["P", 0.1893, 0.8986, 0.8138], ["O", 0.3159, 0.1552, 0.5657], ["P", 0.6403, 0.4508, 0.9481], ["O", 0.7385, 0.5855, 0.9617], ["O", 0.2013, 0.6456, 0.8543], ["O", 0.5517, 0.0494, 0.5683], ["P", 0.595, 0.586, 0.8166], ["O", 0.203, 0.6856, 0.9287], ["P", 0.3129, 0.41, 0.6246], ["O", 0.7417, 0.2976, 0.6772], ["O", 0.5741, 0.7668, 0.87], ["O", 0.4164, 0.6766, 0.6757], ["O", 0.0379, 0.9614, 0.9657], ["O", 0.8536, 0.1222, 0.9657], ["O", 0.7322, 0.2339, 0.5983], ["O", 0.0156, 0.5858, 0.5682], ["O", 0.6478, 0.9235, 0.7855], ["Si", 0.8062, 0.1907, 0.8738], ["O", 0.3452, 0.7203, 0.9683], ["O", 0.7833, 0.6585, 0.5687], ["O", 0.4847, 0.5613, 0.8388], ["P", 0.5716, 0.1757, 0.5848], ["O", 0.0186, 0.4163, 0.651], ["O", 0.4643, 0.7871, 0.6061], ["O", 0.4148, 0.9233, 0.9256], ["Si", 0.749, 0.771, 0.6296], ["O", 0.6732, 0.747, 0.8123], ["P", 0.1212, 0.7192, 0.582], ["O", 0.0144, 0.1751, 0.8249], ["Si", 0.0163, 0.9189, 0.5954], ["P", 0.7192, 0.4087, 0.6856], ["O", 0.0643, 0.7283, 0.706], ["O", 0.4908, 0.8121, 0.8265], ["O", 0.1082, 0.5079, 0.9656], ["O", 0.906, 0.8131, 0.6853], ["O", 0.1878, 0.8044, 0.89], ["O", 0.1623, 0.2789, 0.5691], ["P", 0.9924, 0.2481, 0.8455], ["Si", 0.5741, 0.9025, 0.8551], ["O", 0.6633, 0.3979, 0.7135], ["O", 0.4441, 0.867, 0.7104], ["O", 0.3814, 0.4499, 0.7515], ["O", 0.2934, 0.8822, 0.7998], ["O", 0.6825, 0.5248, 0.8206], ["O", 0.4726, 0.1442, 0.6053], ["P", 0.632, 0.8714, 0.8112], ["O", 0.5561, 0.5641, 0.7166], ["O", 0.4889, 0.5239, 0.7931], ["O", 0.6653, 0.8069, 0.5659], ["O", 0.1983, 0.6801, 0.6029], ["O", 0.4325, 0.4626, 0.6441], ["O", 0.0552, 0.7903, 0.597], ["O", 0.7284, 0.8592, 0.966], ["O", 0.8653, 0.166, 0.5674], ["P", 0.7549, 0.0349, 0.6396], ["O", 0.9748, 0.2872, 0.6084], ["O", 0.1684, 0.3103, 0.6377], ["O", 0.597, 0.3264, 0.9659], ["O", 0.9025, 0.859, 0.6182], ["O", 0.3117, 0.5347, 0.9375], ["O", 0.1021, 0.4808, 0.8924], ["O", 0.1569, 0.8195, 0.9698], ["P", 0.5943, 0.4823, 0.6444], ["O", 0.1326, 0.4002, 0.8483], ["Si", 0.2341, 0.2031, 0.5841], ["P", 0.9267, 0.7093, 0.6995], ["P", 0.545, 0.0167, 0.9382], ["O", 0.9543, 0.1843, 0.8739], ["O", 0.5439, 0.0398, 0.967], ["P", 0.1629, 0.9482, 0.9571], ["O", 0.6622, 0.9791, 0.9335], ["O", 0.3156, 0.6225, 0.569], ["O", 0.3392, 0.3271, 0.6049], ["O", 0.7809, 0.0411, 0.6088], ["O", 0.8933, 0.9973, 0.9287], ["O", 0.1375, 0.0744, 0.6036], ["O", 0.9685, 0.6599, 0.9183], ["P", 0.6562, 0.6726, 0.5762], ["P", 0.2341, 0.6148, 0.9506], ["O", 0.7935, 0.2978, 0.895], ["P", 0.3364, 0.6699, 0.5967], ["P", 0.388, 0.4716, 0.954], ["O", 0.8421, 0.5609, 0.6825], ["O", 0.6281, 0.4332, 0.6214], ["O", 0.2732, 0.341, 0.967], ["O", 0.8625, 0.2767, 0.8463]]}, "structure_after_r2scan": {"lattice_angstrom": [[9.567, 5.524, 0.0], [-9.567, 5.524, 0.0], [0.0, 0.0, 52.595]], "sites_fractional": [["Ga", 0.0028, 0.5107, 0.5343], ["Ga", 0.1741, 0.8366, 0.5307], ["Ga", 0.9989, 0.9938, 0.5348], ["Ga", 0.1649, 0.3253, 0.5353], ["Ga", 0.3326, 0.6621, 0.5342], ["Ga", 0.3315, 0.1681, 0.5315], ["Ga", 0.5029, 0.5032, 0.5344], ["Ga", 0.6682, 0.8317, 0.5338], ["Ga", 0.5032, 0.004, 0.5342], ["Ga", 0.6604, 0.3291, 0.5336], ["Ga", 0.8297, 0.6655, 0.5343], ["Ga", 0.8352, 0.1672, 0.5327], ["N", 0.1707, 0.6659, 0.5204], ["N", 0.3396, 0.0043, 0.5204], ["N", 0.1596, 0.1603, 0.5203], ["N", 0.3318, 0.4951, 0.5224], ["N", 0.4991, 0.8328, 0.5231], ["N", 0.4994, 0.3371, 0.5209], ["N", 0.6668, 0.6669, 0.5202], ["N", 0.8344, 0.9996, 0.5219], ["N", 0.6704, 0.1681, 0.5209], ["N", 0.8304, 0.4978, 0.5226], ["N", 0.0005, 0.8278, 0.5215], ["N", 0.0028, 0.3396, 0.5235], ["Ga", 0.1673, 0.6659, 0.4838], ["Ga", 0.335, 0.0011, 0.4837], ["Ga", 0.165, 0.1656, 0.484], ["Ga", 0.3333, 0.4987, 0.485], ["Ga", 0.4998, 0.8332, 0.485], ["Ga", 0.5002, 0.3348, 0.4842], ["Ga", 0.6665, 0.6664, 0.484], ["Ga", 0.8337, 0.9995, 0.4846], ["Ga", 0.6671, 0.1671, 0.4841], ["Ga", 0.8327, 0.4998, 0.4849], ["Ga", 0.9993, 0.8326, 0.4844], ["Ga", 0.0013, 0.3349, 0.4851], ["N", 0.0, 0.5, 0.4719], ["N", 0.1667, 0.8333, 0.4719], ["N", 0.0, 0.0, 0.4719], ["N", 0.1667, 0.3333, 0.4719], ["N", 0.3333, 0.6667, 0.4719], ["N", 0.3333, 0.1667, 0.4719], ["N", 0.5, 0.5, 0.4719], ["N", 0.6667, 0.8333, 0.4719], ["N", 0.5, 0.0, 0.4719], ["N", 0.6667, 0.3333, 0.4719], ["N", 0.8333, 0.6667, 0.4719], ["N", 0.8333, 0.1667, 0.4719], ["Ga", 0.0, 0.5, 0.4347], ["Ga", 0.1667, 0.8333, 0.4347], ["Ga", 0.0, 0.0, 0.4347], ["Ga", 0.1667, 0.3333, 0.4347], ["Ga", 0.3333, 0.6667, 0.4347], ["Ga", 0.3333, 0.1667, 0.4347], ["Ga", 0.5, 0.5, 0.4347], ["Ga", 0.6667, 0.8333, 0.4347], ["Ga", 0.5, 0.0, 0.4347], ["Ga", 0.6667, 0.3333, 0.4347], ["Ga", 0.8333, 0.6667, 0.4347], ["Ga", 0.8333, 0.1667, 0.4347], ["N", 0.1667, 0.6667, 0.4225], ["N", 0.3333, 1.0, 0.4225], ["N", 0.1667, 0.1667, 0.4225], ["N", 0.3333, 0.5, 0.4225], ["N", 0.5, 0.8333, 0.4225], ["N", 0.5, 0.3333, 0.4225], ["N", 0.6667, 0.6667, 0.4225], ["N", 0.8333, 1.0, 0.4225], ["N", 0.6667, 0.1667, 0.4225], ["N", 0.8333, 0.5, 0.4225], ["N", 0.0, 0.8333, 0.4225], ["N", 1.0, 0.3333, 0.4225], ["Ga", 0.1667, 0.6667, 0.3853], ["Ga", 0.3333, 1.0, 0.3853], ["Ga", 0.1667, 0.1667, 0.3853], ["Ga", 0.3333, 0.5, 0.3853], ["Ga", 0.5, 0.8333, 0.3853], ["Ga", 0.5, 0.3333, 0.3853], ["Ga", 0.6667, 0.6667, 0.3853], ["Ga", 0.8333, 1.0, 0.3853], ["Ga", 0.6667, 0.1667, 0.3853], ["Ga", 0.8333, 0.5, 0.3853], ["Ga", 0.0, 0.8333, 0.3853], ["Ga", 1.0, 0.3333, 0.3853], ["N", 0.0, 0.5, 0.3732], ["N", 0.1667, 0.8333, 0.3732], ["N", 0.0, 0.0, 0.3732], ["N", 0.1667, 0.3333, 0.3732], ["N", 0.3333, 0.6667, 0.3732], ["N", 0.3333, 0.1667, 0.3732], ["N", 0.5, 0.5, 0.3732], ["N", 0.6667, 0.8333, 0.3732], ["N", 0.5, 0.0, 0.3732], ["N", 0.6667, 0.3333, 0.3732], ["N", 0.8333, 0.6667, 0.3732], ["N", 0.8333, 0.1667, 0.3732], ["Ga", 0.0, 0.5, 0.3359], ["Ga", 0.1667, 0.8333, 0.3359], ["Ga", 0.0, 0.0, 0.3359], ["Ga", 0.1667, 0.3333, 0.3359], ["Ga", 0.3333, 0.6667, 0.3359], ["Ga", 0.3333, 0.1667, 0.3359], ["Ga", 0.5, 0.5, 0.3359], ["Ga", 0.6667, 0.8333, 0.3359], ["Ga", 0.5, 0.0, 0.3359], ["Ga", 0.6667, 0.3333, 0.3359], ["Ga", 0.8333, 0.6667, 0.3359], ["Ga", 0.8333, 0.1667, 0.3359], ["N", 0.1667, 0.6667, 0.3238], ["N", 0.3333, 1.0, 0.3238], ["N", 0.1667, 0.1667, 0.3238], ["N", 0.3333, 0.5, 0.3238], ["N", 0.5, 0.8333, 0.3238], ["N", 0.5, 0.3333, 0.3238], ["N", 0.6667, 0.6667, 0.3238], ["N", 0.8333, 1.0, 0.3238], ["N", 0.6667, 0.1667, 0.3238], ["N", 0.8333, 0.5, 0.3238], ["N", 0.0, 0.8333, 0.3238], ["N", 1.0, 0.3333, 0.3238], ["H", 0.3333, 1.0, 0.3044], ["H", 0.1667, 0.1667, 0.3044], ["H", 0.3333, 0.5, 0.3044], ["H", 0.5, 0.8333, 0.3044], ["H", 0.6667, 0.6667, 0.3044], ["H", 0.6667, 0.1667, 0.3044], ["H", 0.8333, 0.5, 0.3044], ["H", 0.0, 0.8333, 0.3044], ["H", 1.0, 0.3333, 0.3044], ["Ga", 0.0111, 0.5015, 0.9973], ["Ga", 0.1656, 0.8302, 0.0042], ["Ga", 0.0002, 0.9975, 0.9998], ["Ga", 0.1754, 0.3347, 0.9993], ["Ga", 0.339, 0.6736, 0.0026], ["Ga", 0.3317, 0.1617, 0.9989], ["Ga", 0.4977, 0.5058, 0.0042], ["Ga", 0.6709, 0.8375, 0.9992], ["Ga", 0.5029, 0.0015, 0.9998], ["Ga", 0.6622, 0.3335, 0.9981], ["Ga", 0.8252, 0.6617, 0.9979], ["Ga", 0.8366, 0.1637, 0.9981], ["N", 0.1658, 0.6638, 0.0136], ["N", 0.337, 0.0005, 0.013], ["N", 0.1677, 0.1658, 0.0115], ["N", 0.3278, 0.5014, 0.0144], ["N", 0.507, 0.8389, 0.0127], ["N", 0.4945, 0.3321, 0.0125], ["N", 0.6698, 0.6704, 0.0127], ["N", 0.8375, 0.0001, 0.0128], ["N", 0.6724, 0.1727, 0.011], ["N", 0.8374, 0.4993, 0.0085], ["N", 0.9918, 0.8259, 0.0124], ["N", 0.0046, 0.333, 0.0098], ["Ga", 0.1658, 0.6653, 0.0501], ["Ga", 0.3351, 0.0011, 0.0497], ["Ga", 0.1669, 0.1666, 0.0489], ["Ga", 0.3314, 0.4996, 0.0506], ["Ga", 0.5019, 0.835, 0.0496], ["Ga", 0.4988, 0.3318, 0.0495], ["Ga", 0.6688, 0.669, 0.0497], ["Ga", 0.834, 0.0, 0.0492], ["Ga", 0.6682, 0.1679, 0.0486], ["Ga", 0.8344, 0.5003, 0.048], ["Ga", 0.9972, 0.8321, 0.0494], ["Ga", 0.0006, 0.3331, 0.0482], ["N", 0.0, 0.5, 0.0615], ["N", 0.1667, 0.8333, 0.0615], ["N", 0.0, 0.0, 0.0615], ["N", 0.1667, 0.3333, 0.0615], ["N", 0.3333, 0.6667, 0.0615], ["N", 0.3333, 0.1667, 0.0615], ["N", 0.5, 0.5, 0.0615], ["N", 0.6667, 0.8333, 0.0615], ["N", 0.5, 0.0, 0.0615], ["N", 0.6667, 0.3333, 0.0615], ["N", 0.8333, 0.6667, 0.0615], ["N", 0.8333, 0.1667, 0.0615], ["Ga", 0.0, 0.5, 0.0988], ["Ga", 0.1667, 0.8333, 0.0988], ["Ga", 0.0, 0.0, 0.0988], ["Ga", 0.1667, 0.3333, 0.0988], ["Ga", 0.3333, 0.6667, 0.0988], ["Ga", 0.3333, 0.1667, 0.0988], ["Ga", 0.5, 0.5, 0.0988], ["Ga", 0.6667, 0.8333, 0.0988], ["Ga", 0.5, 0.0, 0.0988], ["Ga", 0.6667, 0.3333, 0.0988], ["Ga", 0.8333, 0.6667, 0.0988], ["Ga", 0.8333, 0.1667, 0.0988], ["N", 0.1667, 0.6667, 0.1109], ["N", 0.3333, 1.0, 0.1109], ["N", 0.1667, 0.1667, 0.1109], ["N", 0.3333, 0.5, 0.1109], ["N", 0.5, 0.8333, 0.1109], ["N", 0.5, 0.3333, 0.1109], ["N", 0.6667, 0.6667, 0.1109], ["N", 0.8333, 1.0, 0.1109], ["N", 0.6667, 0.1667, 0.1109], ["N", 0.8333, 0.5, 0.1109], ["N", 0.0, 0.8333, 0.1109], ["N", 1.0, 0.3333, 0.1109], ["Ga", 0.1667, 0.6667, 0.1481], ["Ga", 0.3333, 1.0, 0.1481], ["Ga", 0.1667, 0.1667, 0.1481], ["Ga", 0.3333, 0.5, 0.1481], ["Ga", 0.5, 0.8333, 0.1481], ["Ga", 0.5, 0.3333, 0.1481], ["Ga", 0.6667, 0.6667, 0.1481], ["Ga", 0.8333, 1.0, 0.1481], ["Ga", 0.6667, 0.1667, 0.1481], ["Ga", 0.8333, 0.5, 0.1481], ["Ga", 0.0, 0.8333, 0.1481], ["Ga", 1.0, 0.3333, 0.1481], ["N", 0.0, 0.5, 0.1603], ["N", 0.1667, 0.8333, 0.1603], ["N", 0.0, 0.0, 0.1603], ["N", 0.1667, 0.3333, 0.1603], ["N", 0.3333, 0.6667, 0.1603], ["N", 0.3333, 0.1667, 0.1603], ["N", 0.5, 0.5, 0.1603], ["N", 0.6667, 0.8333, 0.1603], ["N", 0.5, 0.0, 0.1603], ["N", 0.6667, 0.3333, 0.1603], ["N", 0.8333, 0.6667, 0.1603], ["N", 0.8333, 0.1667, 0.1603], ["Ga", 0.0, 0.5, 0.1975], ["Ga", 0.1667, 0.8333, 0.1975], ["Ga", 0.0, 0.0, 0.1975], ["Ga", 0.1667, 0.3333, 0.1975], ["Ga", 0.3333, 0.6667, 0.1975], ["Ga", 0.3333, 0.1667, 0.1975], ["Ga", 0.5, 0.5, 0.1975], ["Ga", 0.6667, 0.8333, 0.1975], ["Ga", 0.5, 0.0, 0.1975], ["Ga", 0.6667, 0.3333, 0.1975], ["Ga", 0.8333, 0.6667, 0.1975], ["Ga", 0.8333, 0.1667, 0.1975], ["N", 0.1667, 0.6667, 0.2097], ["N", 0.3333, 1.0, 0.2097], ["N", 0.1667, 0.1667, 0.2097], ["N", 0.3333, 0.5, 0.2097], ["N", 0.5, 0.8333, 0.2097], ["N", 0.5, 0.3333, 0.2097], ["N", 0.6667, 0.6667, 0.2097], ["N", 0.8333, 1.0, 0.2097], ["N", 0.6667, 0.1667, 0.2097], ["N", 0.8333, 0.5, 0.2097], ["N", 0.0, 0.8333, 0.2097], ["N", 1.0, 0.3333, 0.2097], ["H", 0.3333, 1.0, 0.2291], ["H", 0.1667, 0.1667, 0.2291], ["H", 0.3333, 0.5, 0.2291], ["H", 0.5, 0.8333, 0.2291], ["H", 0.6667, 0.6667, 0.2291], ["H", 0.6667, 0.1667, 0.2291], ["H", 0.8333, 0.5, 0.2291], ["H", 0.0, 0.8333, 0.2291], ["H", 1.0, 0.3333, 0.2291], ["O", 0.4065, 0.9485, 0.8627], ["P", 0.7413, 0.3256, 0.9274], ["O", 0.5415, 0.3909, 0.6728], ["Si", 0.2472, 0.8317, 0.8622], ["O", 0.2959, 0.0984, 0.9645], ["P", 0.7927, 0.0002, 0.9477], ["P", 0.1989, 0.5461, 0.8723], ["O", 0.3502, 0.5724, 0.8776], ["O", 0.6707, 0.6791, 0.6082], ["O", 0.2204, 0.8311, 0.5646], ["Si", 0.657, 0.5918, 0.7237], ["O", 0.1501, 0.8647, 0.8436], ["O", 0.0165, 0.8885, 0.807], ["O", 0.65, 0.6, 0.7546], ["O", 0.6381, 0.6207, 0.6523], ["P", 0.5148, 0.6661, 0.8707], ["P", 0.8136, 0.1679, 0.5952], ["O", 0.2604, 0.4195, 0.7159], ["O", 0.7052, 0.0368, 0.8372], ["O", 0.6955, 0.4448, 0.9245], ["O", 0.467, 0.3793, 0.7782], ["O", 0.1655, 0.929, 0.9286], ["O", 0.5925, 0.6264, 0.8877], ["P", 0.3468, 0.7608, 0.6997], ["O", 0.6069, 0.295, 0.5671], ["O", 0.7107, 0.8717, 0.6465], ["O", 0.7962, 0.7084, 0.7094], ["O", 0.496, 0.4727, 0.9373], ["O", 0.5263, 0.5405, 0.5696], ["O", 0.9011, 0.1235, 0.6481], ["P", 0.3734, 0.5475, 0.7261], ["O", 0.971, 0.9367, 0.5679], ["O", 0.2644, 0.515, 0.6136], ["P", 0.1124, 0.7732, 0.9167], ["P", 0.9906, 0.2806, 0.6397], ["O", 0.481, 0.595, 0.9738], ["O", 0.5908, 0.1916, 0.9271], ["O", 0.3569, 0.6835, 0.7247], ["O", 0.642, 0.0614, 0.6492], ["O", 0.8171, 0.3467, 0.9516], ["O", 0.6488, 0.0934, 0.8776], ["P", 0.5118, 0.5223, 0.7716], ["P", 0.119, 0.8492, 0.8139], ["O", 0.3105, 0.158, 0.5652], ["P", 0.6391, 0.4812, 0.9487], ["O", 0.7422, 0.6148, 0.962], ["O", 0.2215, 0.6755, 0.8564], ["O", 0.5391, 0.0407, 0.5684], ["P", 0.6284, 0.6667, 0.82], ["O", 0.2066, 0.7113, 0.9293], ["P", 0.2853, 0.398, 0.6246], ["O", 0.6813, 0.2736, 0.6883], ["O", 0.552, 0.8209, 0.8726], ["O", 0.3386, 0.6851, 0.6765], ["O", 0.0363, 0.9738, 0.9659], ["O", 0.8766, 0.1288, 0.9659], ["O", 0.7114, 0.22, 0.5993], ["O", 0.0128, 0.5863, 0.5683], ["O", 0.6577, 0.9794, 0.7876], ["Si", 0.8012, 0.2266, 0.8773], ["O", 0.339, 0.7328, 0.9691], ["O", 0.7861, 0.6523, 0.5688], ["O", 0.5093, 0.6246, 0.8415], ["P", 0.5568, 0.1665, 0.5848], ["O", 0.9897, 0.3919, 0.6537], ["O", 0.4582, 0.7668, 0.6059], ["O", 0.4292, 0.9326, 0.9238], ["Si", 0.7677, 0.7639, 0.6376], ["O", 0.7019, 0.8288, 0.8191], ["P", 0.1144, 0.7201, 0.5825], ["O", 0.9932, 0.2183, 0.8256], ["Si", 0.0096, 0.9181, 0.5964], ["P", 0.6694, 0.3971, 0.6892], ["O", 0.0297, 0.7419, 0.6941], ["O", 0.4912, 0.8611, 0.8271], ["O", 0.1018, 0.5219, 0.9642], ["O", 0.874, 0.7807, 0.6634], ["O", 0.1738, 0.8175, 0.8903], ["O", 0.1482, 0.2704, 0.5687], ["P", 0.9854, 0.2868, 0.8483], ["Si", 0.559, 0.9566, 0.8563], ["O", 0.6395, 0.4411, 0.7159], ["O", 0.3569, 0.8925, 0.7061], ["O", 0.4033, 0.5491, 0.7558], ["O", 0.199, 0.7984, 0.8003], ["O", 0.7166, 0.6059, 0.8233], ["O", 0.4531, 0.1344, 0.6044], ["P", 0.6381, 0.9335, 0.8137], ["O", 0.5223, 0.6014, 0.7136], ["O", 0.5355, 0.6243, 0.7947], ["O", 0.6699, 0.8019, 0.5682], ["O", 0.1955, 0.6851, 0.6031], ["O", 0.3945, 0.4459, 0.6458], ["O", 0.0445, 0.786, 0.5977], ["O", 0.6915, 0.8745, 0.9651], ["O", 0.8479, 0.1577, 0.5683], ["P", 0.7363, 0.0166, 0.6403], ["O", 0.9507, 0.2748, 0.6097], ["O", 0.1425, 0.2937, 0.6371], ["O", 0.5836, 0.3587, 0.9672], ["O", 0.9008, 0.8694, 0.6194], ["O", 0.3124, 0.5569, 0.9373], ["O", 0.1148, 0.5158, 0.8953], ["O", 0.1554, 0.8323, 0.9697], ["P", 0.5535, 0.4639, 0.6464], ["O", 0.1368, 0.4247, 0.8523], ["Si", 0.2254, 0.2, 0.5839], ["P", 0.8885, 0.7001, 0.6864], ["P", 0.5491, 0.0385, 0.9375], ["O", 0.94, 0.2046, 0.8752], ["O", 0.5382, 0.0513, 0.9665], ["P", 0.1624, 0.9623, 0.9574], ["O", 0.6897, 0.0392, 0.9325], ["O", 0.3002, 0.6126, 0.5689], ["O", 0.3244, 0.3268, 0.6046], ["O", 0.7596, 0.0261, 0.6092], ["O", 0.8747, 0.9765, 0.9289], ["O", 0.1342, 0.0735, 0.6036], ["O", 0.9663, 0.6776, 0.9218], ["P", 0.6638, 0.6689, 0.5794], ["P", 0.2312, 0.6325, 0.9504], ["O", 0.8106, 0.3262, 0.9023], ["P", 0.3238, 0.6593, 0.5968], ["P", 0.3866, 0.4925, 0.9537], ["O", 0.7999, 0.5363, 0.6785], ["O", 0.5892, 0.4087, 0.6246], ["O", 0.2733, 0.3584, 0.966], ["O", 0.8674, 0.3317, 0.852]]}, "definitions": "The barrier for holes is the channel's valence edge less the insulator's, and that for electrons is the insulator's conduction edge less the channel's. By our own rule, the glass's valence edge passes over one filled level for every 20 anions, which in oxides usually puts it 0.2 to 0.7 eV under the highest, and with nitrogen can put it further. Its conduction edge passes over up to as many empty levels that are spread over fewer than ten atoms.", "run_times": ["r²SCAN and HSE06 on the channel's crystal (4 atoms): 11 s on 16 vCPUs (Intel Xeon).", "melt, quench and vibrations of the glass with PET-MAD, 6 runs (119 atoms): 2,525 to 2,698 s each on 4 vCPUs (AMD EPYC).", "r²SCAN relaxation of the glass in the DFT code, 6 runs (119 atoms): 355 to 2,141 s each on 16 vCPUs (AMD EPYC, Intel Xeon).", "levels of the glass in the DFT code, once with HSE06 and twice with dielectric-dependent PBE0, 6 runs (119 atoms): 327 to 801 s each on 16 vCPUs (AMD EPYC, Intel Xeon).", "melt and quench of the insulator on the channel with PET-MAD, 10 runs (296 atoms): 1,515 to 5,559 s each on 16 vCPUs (AMD EPYC).", "r²SCAN relaxation of the stack in the DFT code, 10 runs (386 atoms): 721 to 1,367 s each on 16 vCPUs (AMD EPYC, Intel Xeon)."]}